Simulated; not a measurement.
{"formula": "Sr2AlWO6", "space_group": "I4/mmm", "property": "lattice thermal conductivity", "of": {"temperature_K": 600}, "method": {"name": "the phonons' Boltzmann equation with three-phonon, four-phonon and isotope scattering but none by spins, and wave-like tunnelling between branches, on forces from r²SCAN+U", "program": "The DFT code, phono3py 4.13 and FourPhonon 1.3, with our own scripts for the force constants", "known_error": "Our test against measurement left out runs that failed such a check."}, "notes": ["The crystal is taken as perfectly ordered, and any mixing of its elements on one kind of site, as in a solid solution, would usually lower the conductivity, and greatly if their masses differ widely.", "An element's sites are numbered in the order in which the structure lists them.", "Wavevectors q are in the reciprocal axes of the conventional cell.", "The values leave out spin–orbit coupling.", "The remaining notes are on the crystal's structure and ground state.", "The gap in r²SCAN+U may be too narrow, but a U on Mo or W can also open a gap in a crystal that is really a metal.", "The magnetic orders were compared without spin–orbit coupling, which is strong on W, and can change which is lowest.", "r²SCAN+U can choose the wrong magnetic order, or give one to a crystal that really has none.", "A U can give moments to a compound with one d electron that really has none, as it does the metal SrVO₃, and VO₂, whose ions really pair."], "caution": "Some of these results are doubtful; see the notes after them.", "values": {"conductivity_W_per_m_K": null}, "structure": {"cell": {"a": 5.54, "c": 7.626}, "sites": [["Sr", "4d", 0, 0.5, 0.25], ["Al", "2a", 0, 0, 0], ["W", "2b", 0, 0, 0.5], ["O", "4e", 0, 0, 0.2503], ["O", "8h", 0.2437, 0.2437, 0]], "relaxed_in": "r²SCAN+U (U = 3 eV on W)", "starting_structure": "a calculated one, made by putting other elements into a structure from the Materials Project or the Crystallography Open Database and relaxing it with the learned potential PET-OMat"}, "ground_state": {"method": "r²SCAN+U", "program": "dft", "energy_above_hull_meV_per_atom": 15, "magnetic_order": "antiferromagnetic"}, "notes_on_the_results": {"notes": ["The conductivity isn't settled, since the fitted force constants miss the cubic forces by 32.4%, where the limit is 25%. That is a failure of the fit, which in a magnet or a metal can come of the electrons changing their state as the atoms move.", "The solution itself came to 3.52 W/(m K), as a mean over directions. That and the figures below may be far off, and count as no values. The force constants were fitted to the forces in 44 randomly displaced supercells, with Born charges found by perturbation theory with PBEsol+U, on the crystal as relaxed in that, with a U of 6.2 eV on W.", "By direction, the solution came to 3.36 W/(m K) in the plane of a and b, and 3.84 along c.", "The forces are those of the antiferromagnetic state that was calculated, at 0 K. Its spins or orbitals then have less symmetry than the crystal, so the fit averages the force constants over their domains, and misses the harmonic forces by 7.0%. Heat that the spins carry is left out, and so is their scattering of phonons. That scattering would lower the lattice's part, above all where the spins are disordered. In our test at 300 K, MnF₂, MnO and MnTe, and NiO and Fe₂O₃ with a U, came out at 0.7 to 1.4 times their measured conductivities, but Cr₂O₃ at 3.4 times.", "The heat capacity is 3.30 MJ/(m³ K). In displacements as large as classical thermal motion's, the cubic forces are 21% of the harmonic ones. The strongest bonds set that figure, which says little of a loosely held atom. Over all the modes, most of which carry little heat, the phonons' widths are on average 5.9% of their frequencies. Four-phonon collisions make 22% of the scattering of those that carry the heat.", "Half of the heat is carried by phonons below 124 cm⁻¹, and nine tenths below 385, in a spectrum that reaches 872. Half is carried by free paths of over 2.4 nm, in modes that hold 4.8% of the heat capacity. Half is carried by phonons that are faster than 3.3 km/s, and half by those that live longer than 0.85 ps. These medians follow whichever modes still carry the heat, so more scattering can raise them.", "By frequency, in steps of 100 cm⁻¹ from zero, the shares of the heat are 42, 31, 12, 6, 3 and 3%, with 3% above 600. By branch, counted from the lowest at each wavevector, the first 6 carry 14, 17, 13, 4, 2 and 4%, and the other 24 together 46%.", "These are the 8 modes with the largest shares of the heat on this mesh of 810 wavevectors, each with its number of equivalent wavevectors, its frequency, speed and lifetime, and their joint share: branch 3 at q = (1/9, 0, 0), ×4, 45 cm⁻¹, 6.5 km/s, 7.0 ps, 3.1%; branch 3 at q = (1/9, 1/9, 1/5), ×8, 83 cm⁻¹, 5.9 km/s, 3.1 ps, 2.0%; branch 2 at q = (1/9, 1/9, 0), ×4, 35 cm⁻¹, 3.7 km/s, 13 ps, 1.7%; branch 3 at q = (0, 0, 1/5), ×2, 61 cm⁻¹, 6.6 km/s, 5.1 ps, 1.6%; branch 3 at q = (1/9, 0, 1/5), ×8, 74 cm⁻¹, 6.3 km/s, 1.8 ps, 1.5%; branch 2 at q = (1/9, 0, 1/5), ×8, 39 cm⁻¹, 3.4 km/s, 5.6 ps, 1.5%; branch 1 at q = (1/9, 0, 0), ×4, 21 cm⁻¹, 3.2 km/s, 14 ps, 1.5%; branch 2 at q = (1/9, 1/9, 1/5), ×8, 46 cm⁻¹, 3.6 km/s, 5.0 ps, 1.2%. The modes nearest Γ also stand for the longer waves that the mesh misses, so their shares, and those of the lowest frequencies, depend on the mesh. The four-phonon rates are sampled at random, so the lifetime and share of a mode that is scattered mostly that way can be far off.", "It would be 28% higher without four-phonon scattering, the same with one isotope of each element, and 3% lower by relaxation times, which treat every collision as resisting the flow. Tunnelling between modes gives 23% of it, or 0.81 W/(m K), which is left out of the shares of the heat above. Our own correction for the longest sound waves, which phono3py's mesh samples poorly, gives 6% of the conductivity. In grains of 100 nm, whose walls scatter every phonon, it is 3.30 W/(m K), or 94% as much. That includes 0.81 W/(m K) of tunnelling, which was calculated again with the walls' scattering added to the modes' widths. Of the heat in those grains, tunnelling aside, half is carried below 137 cm⁻¹ and nine tenths below 397, and the lowest three branches carry 40%. With tunnelling, the conductivity within such a grain is 3.14 W/(m K) along a, 3.14 along b and 3.63 along c. Tunnelling isn't calculated again for the mean values without four-phonon scattering and with one isotope of each element, but is held at 0.81 W/(m K).", "By the fitted force constants, the lowest optical mode at Γ is 63 cm⁻¹, with 100% of its kinetic energy on O (51% on O2 and 48% on O1); and the lowest mode of the waves that double the cell, at q = (1/2, 0, 1/2), is 96 cm⁻¹, moving the atoms mostly perpendicular to c, with 51% of its kinetic energy on Sr, 38% on W and 11% on O. A mode can be low because its atoms are heavy, so these shares needn't show which atom is held most loosely.", "At 600 K its phonons are strongly damped. Heat then also shifts their frequencies, which is left out, and can change the value by a third or more.", "A separate calculation of its harmonic spectrum, by frozen waves, found no imaginary mode at its own wavevectors.", "The remaining notes are on the crystal's structure and ground state.", "The crystal's relaxation began in space group C2/m with 10 atoms in the primitive cell, and ended within 0.03 Å of the higher symmetry of space group I4/mmm.", "The lowest calculated mixture of competing phases rests on the fitted energy of W, with which that metal's compounds are usually off by 0.1 eV for each of its atoms, and seldom by over 0.3. Alloys and other metal-rich compounds of W are left out in r²SCAN+U, and one of them might lower the mixture."]}, "run_times": {"this_property": ["Drawing of randomly displaced supercells: 2 s on 4 vCPUs (AMD EPYC).", "r²SCAN+U single point, 48 runs (spin-polarised): from 29 s (60 atoms, 12 k-points) to 5.1 min (100 atoms, 12 k-points) on 16 vCPUs, summing to 63 min.", "PBEsol+U single point, 4 runs (20 atoms, spin-polarised): from 7 s (24 k-points, light settings) to 15 s (36 k-points) on 4 vCPUs (Intel Xeon), summing to 48 s.", "PBEsol+U search for the lowest filling of the orbitals, 2 runs (20 atoms, 12 k-points, spin-polarised, light settings): 6 to 37 s each on 4 vCPUs (Intel Xeon).", "PBEsol+U relaxation, 2 runs (20 atoms, spin-polarised): 14 s (36 k-points, 8 steps) and 18 s (168 k-points, 2 steps) on 16 vCPUs (AMD EPYC).", "PBEsol+U single point with band energies, 2 runs (20 atoms, 168 k-points, spin-polarised): 19 s (bands at 50 k-points) and 24 s (bands at 147 k-points) on 16 vCPUs (AMD EPYC).", "PBEsol+U DFPT permittivity and Born charges with their ground state (20 atoms, 64 k-points, further k-points of its own for the field's response, spin-polarised): 67 s on 16 vCPUs (AMD EPYC).", "phono3py and FourPhonon, phonon Boltzmann transport with three-phonon scattering and randomly sampled four-phonon processes, after a fit of force constants to given forces (10 atoms, 810 three-phonon q-points): 13 min on 16 vCPUs (AMD EPYC).", "Together these used 21 vCPU-hours."]}}